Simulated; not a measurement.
{"formula": "Y4Ga6Al7", "space_group": "Im-3m", "property": "Bader charges", "method": {"name": "r²SCAN, with Bader's analysis of the density", "program": "our DFT code", "known_error": "In our tests on over 100 crystals, our DFT code's and VASP's mean charges of an element differed by 0.01 e in the median, and by about 0.3 e at most, in perchlorates, where our DFT code's match a calculation with all the electrons."}, "notes": ["Sites are numbered by element in the order of the structure's list, and are given only where an element's atoms differ by 0.05 e or more.", "A Bader charge is not an oxidation state: in a salt it's usually smaller, and in an alloy it also counts how the atoms share the space.", "Our own script averages the atoms' charges, and gives any maximum of the density on a bond between two like atoms of a non-metal or metalloid to those atoms.", "Electrons between the atoms, as in an electride, count as an atom's unless the density has a maximum there."], "structure": {"cell": {"a": 8.647}, "sites": [["Y", "8c", 0.25, 0.25, 0.25], ["Ga", "12e", 0.31, 0, 0], ["Al", "2a", 0, 0, 0], ["Al", "12d", 0.25, 0, 0.5]], "relaxed_in": "r²SCAN", "starting_structure": "a calculated one from the Alexandria database"}, "values": {"mean_charges_e": {"Y": 1.48, "Ga": -1.4, "Al": 0.36}, "charges_of_unlike_sites_e": {"Al1": 1.12, "Al2": 0.23}, "mean_basin_volumes_Å3": {"Y": 16.0, "Ga": 24.9, "Al": 15.6}}, "ground_state": {"method": "r²SCAN", "program": "our DFT code", "energy_above_hull_meV_per_atom": 30, "magnetic_order": "none"}, "run_times": {"this_property": ["Our DFT code, r²SCAN single point with Bader charges (17 atoms, 7×7×7 k-mesh): 28 s on 4 vCPUs (AMD EPYC)."]}}